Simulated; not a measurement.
{"formula": "K4MnNp3Te8", "space_group": "R-3m", "property": "Bader charges", "method": {"name": "r²SCAN+rVV10, with Bader's analysis of the density", "program": "our DFT code", "known_error": "In our tests on over 100 crystals, our DFT code's and VASP's mean charges of an element differed by 0.01 e in the median, and by about 0.3 e at most, in perchlorates, where our DFT code's match a calculation with all the electrons."}, "notes": ["A Bader charge is not an oxidation state: in a salt it's usually smaller, and in an alloy it also counts how the atoms share the space.", "Our own script averages the atoms' charges, and gives any maximum of the density on a bond between two like atoms of a non-metal or metalloid to those atoms.", "Electrons between the atoms, as in an electride, count as an atom's unless the density has a maximum there.", "The values leave out spin–orbit coupling.", "The remaining notes are on the crystal's structure and ground state.", "A partly filled 5f shell has several states in r²SCAN, and a calculation can end in one that is up to 0.1 eV per atom above the lowest, with another gap and another ranking of the magnetic orders. In our tests, r²SCAN's volumes for metals with moments on uranium, plutonium or americium ran from 6% too small to 15% too large.", "The ground state's moments on neptunium are the spins alone, without the orbital moments that spin–orbit coupling brings. The real moments on neptunium, and their order, may be quite different, and in many such metals they vanish.", "r²SCAN+rVV10 can give a metal moments that are too large, or that the real one lacks, and can choose the wrong order."], "caution": "The crystal's structure or ground state is in some doubt; see the notes after the results.", "structure": {"cell": {"a": 8.984, "c": 24.213}, "sites": [["K", "3a", 0, 0, 0], ["K", "9e", 0.5, 0, 0], ["Mn", "3b", 0, 0, 0.5], ["Np", "9d", 0.5, 0, 0.5], ["Te", "6c", 0, 0, 0.239], ["Te", "18h", 0.1608, 0.8392, 0.569]], "relaxed_in": "r²SCAN+rVV10", "starting_structure": "a calculated one from the Alexandria database"}, "values": {"mean_charges_e": {"K": 0.79, "Mn": 1.07, "Np": 1.68, "Te": -1.16}, "mean_basin_volumes_Å3": {"K": 22.4, "Mn": 15.3, "Np": 23.5, "Te": 48.6}}, "ground_state": {"method": "r²SCAN+rVV10", "program": "our DFT code", "energy_above_hull_meV_per_atom": 0, "magnetic_order": "ferromagnetic", "kind_of_order_is_decided_in_this_method": false}, "notes_on_the_results": {"notes": ["The remaining notes are on the crystal's structure and ground state.", "The magnetic order is undecided, since the lowest states are too close to rank with confidence.", "The ground state's Fermi level lies about 0.5 eV below a gap of about 0.5 eV, with 1 hole between them for every 16 atoms. DFT can miss strong correlation in the 5f bands of neptunium, so the real states at the Fermi level may be quite different.", "Spin–orbit coupling takes the ground state's density of states at the Fermi level from 0.15 to 0.23 per eV per atom."]}, "run_times": {"this_property": ["Our DFT code, r²SCAN+rVV10 single point with Bader charges (16 atoms, 8×8×8 k-mesh, spin-polarised): 5.9 min on 16 vCPUs (Intel Xeon)."]}}